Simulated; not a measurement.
{"formula": "TaRhTe4", "space_group": "Pmn2_1", "property": "band gap", "method": {"name": "HSE06, without phonons or spin–orbit coupling, but for the values that name the coupling", "program": "dft", "known_error": "In our tests HSE06 closed several narrow gaps, of up to 0.3 eV, and an optical one of 0.75 eV. A zero can also be false where the real crystal has a lower symmetry."}, "notes": ["The calculation keeps the crystal's symmetry, so it could miss a gap that needs orbitals or charges to order, or atoms to pair."], "values": {"band_gap_eV": 0.0, "band_gap_with_spin_orbit_eV": 0.0}, "structure": {"cell": {"a": 3.778, "b": 12.67, "c": 13.324}, "sites": [["Rh", "2a", 0, 0.0343, 0], ["Rh", "2a", 0, 0.2516, 0.4927], ["Ta", "2a", 0, 0.5534, 0.0035], ["Ta", "2a", 0, 0.7679, 0.4921], ["Te", "2a", 0, 0.0652, 0.3987], ["Te", "2a", 0, 0.1762, 0.8505], ["Te", "2a", 0, 0.3507, 0.1064], ["Te", "2a", 0, 0.3916, 0.645], ["Te", "2a", 0, 0.5655, 0.3915], ["Te", "2a", 0, 0.693, 0.856], ["Te", "2a", 0, 0.848, 0.0935], ["Te", "2a", 0, 0.9108, 0.6369]], "relaxed_in": "r²SCAN+rVV10", "starting_structure": "a calculated one from the Materials Project"}, "ground_state": {"method": "r²SCAN+rVV10", "program": "dft", "energy_above_hull_meV_per_atom": 0, "band_gap_eV": 0.0, "band_gap_with_spin_orbit_eV": 0.0, "magnetic_order": "none"}, "notes_on_the_results": {"notes": ["The valence and conduction bands overlap, by at least 0.14 eV.", "When HSE06 is made self-consistent with spin–orbit coupling, any gap is still under 0.05 eV."]}, "run_times": {"this_property": ["HSE06 single point with band energies (24 atoms, 24 k-points, bands at 7 k-points): 7.3 min on 32 vCPUs (AMD EPYC).", "HSE06 single point (24 atoms, 24 k-points): 4.8 min on 32 vCPUs (AMD EPYC).", "HSE06+SOC single point with band energies (24 atoms, 24 k-points, bands at 3 k-points): 4.9 h on 16 vCPUs (Intel Xeon).", "Together these used 84 vCPU-hours."]}}